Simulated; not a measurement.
{"formula": "CaPbLa2O6", "space_group": "R3", "property": "effective masses", "method": {"name": "r²SCAN without spin–orbit coupling or phonons, as the bare bands' conductivity masses, averaged over each edge's carriers at 300 K", "program": "The DFT code and BoltzTraP2 26.3.1", "known_error": "In our tests against HSE06 with spin–orbit coupling, r²SCAN's mean masses were 8% off for the electrons of 12 semiconductors and 13% off for the holes of nine, which were mostly too light."}, "notes": ["A carrier's mass is the harmonic mean over directions.", "The distance to the next band is the least at one k-point, among the states within 0.1 eV of the edge.", "Coordinates of k are in the reciprocal axes of the conventional cell.", "The remaining notes are on the crystal's structure and ground state.", "The gap in r²SCAN is typically 20 to 30% too narrow, by our tests."], "structure": {"cell": {"a": 5.99, "c": 14.969}, "sites": [["Ca", "3a", 0, 0, 0], ["Pb", "3a", 0, 0, 0.4961], ["La", "3a", 0, 0, 0.2722], ["La", "3a", 0, 0, 0.7702], ["O", "9b", 0.0598, 0.3449, 0.5638], ["O", "9b", 0.0675, 0.6957, 0.0663]], "relaxed_in": "r²SCAN", "starting_structure": "a calculated one from the Alexandria database"}, "values": {"electron_mass_mₑ": 0.89, "electron_masses_by_direction_mₑ": {"in the ab plane": 1.0, "along c": 0.73}, "electron_density_of_states_mass_mₑ": 0.85, "effective_density_of_conduction_states_at_300_K_per_cm3": 2e+19, "conduction_bottom_at": "Γ", "distance_to_the_next_conduction_band_eV": 2.32, "hole_mass_mₑ": 2.3, "hole_masses_by_direction_mₑ": {"in the ab plane": 2.0, "along c": 3.6}, "hole_density_of_states_mass_mₑ": 4.8, "effective_density_of_valence_states_at_300_K_per_cm3": 2.6e+20, "valence_top_at": "zone-boundary point k = (0.5, 0, 0.5)", "distance_to_the_next_valence_band_eV": 0.08}, "ground_state": {"method": "r²SCAN", "program": "dft", "energy_above_hull_meV_per_atom": 41, "magnetic_order": "none"}, "run_times": {"this_property": ["r²SCAN single point with band energies (10 atoms, 4×4×4 k-mesh, bands at 60 k-points): 18 s on 4 vCPUs (Intel Xeon).", "r²SCAN single point with band energies, 4 runs (10 atoms, 4×4×4 k-mesh): from 11 s (bands at 263 k-points) to 22 s (bands at 320 k-points) on 16 vCPUs (Intel Xeon), summing to 66 s.", "BoltzTraP2, band interpolation and Boltzmann transport (10 atoms, 5 bands, 586 irreducible k-points): 7 s on 4 vCPUs (Intel Xeon).", "Together these used 19 vCPU-minutes."]}}